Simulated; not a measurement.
{"formula": "NaCaGeBr5", "space_group": "C2/c", "property": "spin–orbit splittings at the band edges", "method": {"name": "r²SCAN with spin–orbit coupling", "program": "dft", "known_error": "In our tests on 11 semiconductors with no atom heavier than tellurium, r²SCAN's split-off energies were typically 5% under the measured ones (in Carrier and Wei, arXiv:cond-mat/0403409), while its gaps are usually too narrow, and its spin splittings have had only one test against measurement (Sakano et al., arXiv:1205.3005)."}, "notes": ["The bands, and so the gap, were made self-consistent with spin–orbit coupling, with no atom moved.", "The crystal has an inversion, which with time reversal keeps every level twofold, so no band's spins are split.", "Coordinates of k are in the reciprocal axes of the conventional cell.", "The remaining notes are on the crystal's structure and ground state.", "The gap of a halide in r²SCAN+rVV10 is typically 25 to 35% too narrow, by our tests."], "structure": {"cell": {"a": 10.087, "b": 10.965, "c": 10.044, "beta": 113}, "sites": [["Na", "4e", 0, 0.0774, 0.25], ["Ca", "4c", 0.25, 0.25, 0], ["Ge", "4e", 0, 0.4908, 0.25], ["Br", "4e", 0, 0.809, 0.25], ["Br", "8f", 0.0081, 0.3276, 0.0748], ["Br", "8f", 0.2033, 0.0132, 0.0956]], "relaxed_in": "r²SCAN+rVV10", "starting_structure": "a calculated one from the Alexandria database"}, "values": {"r²SCAN_gap_without_the_coupling_eV": 3.47, "r²SCAN_gap_with_the_coupling_eV": 3.44, "valence_top_at": "near k = (0.42, 0, 0.29)", "conduction_bottom_at": "zone-boundary point k = (0.5, 0.5, −0.5)", "valence_spin_splitting_meV": 0, "valence_spin_splitting_coefficient_α_eV_Å": 0, "conduction_spin_splitting_meV": 0, "conduction_spin_splitting_coefficient_α_eV_Å": 0}, "ground_state": {"method": "r²SCAN+rVV10", "program": "dft", "energy_above_hull_meV_per_atom": 77, "magnetic_order": "none"}, "notes_on_the_results": {"notes": ["Without the coupling, neither edge is a threefold level that lies clear of the other bands, so no split-off energy is given."]}, "run_times": {"this_property": ["r²SCAN single point (16 atoms, 18 k-points): 13 s on 4 vCPUs (Intel Xeon).", "r²SCAN single point (16 atoms, 96 k-points): 9 s on 16 vCPUs (Intel Xeon).", "r²SCAN single point with band energies, 2 runs (16 atoms, 18 k-points): 7 s (bands at 50 k-points) and 12 s (bands at 44 k-points) on 16 vCPUs.", "r²SCAN single point with band energies (16 atoms, 18 k-points, bands at 17 k-points): 20 s on 4 vCPUs (Intel Xeon).", "r²SCAN+SOC single point with band energies (16 atoms, 18 k-points, with a search for the band edges over many further k-points): 27 s on 16 vCPUs (Intel Xeon).", "Together these used 17 vCPU-minutes."]}}